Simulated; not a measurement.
{"formula": "BaPd4Al8", "space_group": "I4/mmm", "property": "electric field gradients and quadrupole couplings", "method": {"name": "r²SCAN", "program": "our DFT code", "known_error": "In our tests on 74 crystals, 83 quadrupole couplings of various elements lay typically 10% from the measured ones, and within 25% four times in five, though small ones can be far off."}, "notes": ["The gradients are for atoms at rest. Vzz is the tensor's principal value of largest size. A coupling is the size of eQVzz/h, for the isotope's tabulated quadrupole moment Q (Stone, IAEA, INDC(NDS)-0833, 2021). A site's number counts its element's sites in the structure's order.", "The gradient at Pd is what is left of large parts that cancel. In our repeats of gradients over 0.3 × 10²¹ V/m² that passed our other checks, our DFT code's and VASP's sizes differed by over a quarter at 3 of 36 sites of Pd and 12 of 55 of Pt."], "caution": "Some of these results are doubtful; see the notes after them.", "structure": {"cell": {"a": 9.026, "c": 5.421}, "sites": [["Ba", "2a", 0, 0, 0], ["Pd", "8f", 0.25, 0.25, 0.25], ["Al", "8i", 0.3526, 0, 0], ["Al", "8j", 0.2693, 0.5, 0]], "relaxed_in": "r²SCAN", "starting_structure": "a guess, made by putting other elements into a known structure and scaling its cell"}, "values": {"sites": {"Ba": {"Vzz_1e21_V_per_m2": 5.96, "asymmetry": 0.0, "isotope": "137Ba", "quadrupole_coupling_size_MHz": 34.0, "highest_NQR_line_MHz": 17.0}, "Pd": {"Vzz_1e21_V_per_m2": -5.06, "asymmetry": 0.14, "isotope": "105Pd", "quadrupole_coupling_size_MHz": 80.7, "highest_NQR_line_MHz": 24.1}, "Al1": {"Vzz_1e21_V_per_m2": 2.44, "asymmetry": 0.34, "Vzz_axis": "along c", "isotope": "27Al", "quadrupole_coupling_size_MHz": 8.65, "highest_NQR_line_MHz": 2.54}, "Al2": {"Vzz_1e21_V_per_m2": 1.59, "asymmetry": 0.78, "Vzz_axis": "at right angles to c", "isotope": "27Al", "quadrupole_coupling_size_MHz": 5.62, "highest_NQR_line_MHz": 1.54}}}, "ground_state": {"method": "r²SCAN", "program": "our DFT code", "energy_above_hull_meV_per_atom": 87, "magnetic_order": "none"}, "notes_on_the_results": {"notes": ["By Löwdin's projections, Al1's p orbital along the axis of Vzz holds 0.62 electrons, and the two across it 0.77 each on average; Al2's p orbital along the axis of Vzz holds 0.66 electrons, and the two across it 0.76 each on average. These counts move charge from anions to cations, so they compare only between sites with like neighbours, and to about 0.03 electron. In our tests an imbalance of under 0.2 electron followed the gradient poorly.", "At Ba and Pd, a coarser mesh of k-points may change the gradient by up to a quarter, or by 0.04 × 10²¹ V/m² where it is small."]}, "run_times": {"this_property": ["Our DFT code, r²SCAN single point with electric field gradients (13 atoms, 864 k-points): 7 s on 16 vCPUs (AMD EPYC).", "Our DFT code, r²SCAN single point with electric field gradients (13 atoms, 384 k-points): 14 s on 4 vCPUs (AMD EPYC).", "Our DFT code, r²SCAN single point (13 atoms, 384 k-points): 16 s on 4 vCPUs (AMD EPYC).", "Together these used 3.9 vCPU-minutes."]}}